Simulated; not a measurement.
{"formula": "V5Al8", "space_group": "Fmm2", "property": "altermagnetism and spin splitting", "method": {"name": "r²SCAN", "program": "dft", "known_error": "Its classing of a given order agreed with a second analysis for all 137 antiferromagnets in our tests, so it is as sure as the calculated order and structure."}, "notes": ["In the calculated order, spins are opposed in all of the V5–V5 pairs at 2.68 Å and in all of the V2–V3 pairs at 2.77 Å. An element's sites are numbered as they come in the structure. The real crystal's pattern can be another.", "The remaining notes are on the crystal's structure and ground state.", "r²SCAN can give a metal moments that are too large, or that the real one lacks, and can choose the wrong order.", "r²SCAN's large moments on V made several metals' volumes over 5% too large in our tests."], "caution": "The crystal's structure or ground state is in some doubt; see the notes after the results.", "structure": {"cell": {"a": 12.947, "b": 13.142, "c": 9.233}, "sites": [["V", "4a", 0, 0, 0], ["V", "4a", 0, 0, 0.3016], ["V", "8c", 0, 0.168, 0.4828], ["V", "8d", 0.1766, 0, 0.83], ["V", "16e", 0.1808, 0.1741, 0.6452], ["Al", "8c", 0, 0.1063, 0.7574], ["Al", "8c", 0, 0.1927, 0.1894], ["Al", "8d", 0.1119, 0, 0.5408], ["Al", "8d", 0.179, 0, 0.1297], ["Al", "16e", 0.1325, 0.1715, 0.9653], ["Al", "16e", 0.1715, 0.1488, 0.336]], "relaxed_in": "r²SCAN", "starting_structure": "a calculated one from the Materials Project"}, "values": {"is_altermagnet": false, "largest_spin_moment_within_a_sphere_μB": 1.92, "best_other_order_less_best_altermagnet_meV_per_magnetic_atom": -98}, "ground_state": {"method": "r²SCAN", "program": "dft", "energy_above_hull_meV_per_atom": 44, "magnetic_order": "antiferromagnetic"}, "notes_on_the_results": {"notes": ["It isn't an altermagnet, since a translation takes one spin's atoms to the other's, which makes the two spins' bands the same at every k-point. Of the orders that were searched, the best altermagnet lies 98 meV per V higher. That compares the best order of each sort on the structure and k-points of the search's rougher runs, and so leaves out what each gains by relaxing.", "The remaining notes are on the crystal's structure and ground state.", "The crystal's relaxation began in space group I-43m with 26 atoms in the primitive cell, and didn't keep that symmetry.", "Learned potentials relaxed some other structures of this formula and put them higher, and DFT didn't calculate them, so one may still be lower.", "A non-collinear magnetic order, of which none was calculated, is likely to be lower."]}}